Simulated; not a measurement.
{"formula": "Mn3Sn", "space_group": "Cmcm", "property": "a first look at the mean thermal expansion and, from orthorhombic up, each axis's", "method": {"name": "quasi-harmonic phonons in a learned potential, starting from the crystal as relaxed in r²SCAN", "program": "the learned potential PET-OMat", "settings": {"potential": "PET-OMat"}, "run_in": "PET-OMat", "by_quantity": ["bulk modulus: PET-OMat, Reuss's bound at 300 K, on a structure that the potential relaxed and DFT didn't", "Grüneisen parameter: PET-OMat, quasi-harmonic to first order, on a structure that the potential relaxed and DFT didn't, at 300 K", "heat capacity: PET-OMat, quasi-harmonic to first order, at constant pressure, on a structure that the potential relaxed and DFT didn't, at 300 K", "linear thermal expansion: PET-OMat, quasi-harmonic to first order, on a structure that the potential relaxed and DFT didn't, at 300 K; a mean over directions"], "in_general": "The potential, not DFT, relaxes the crystal, whose phonons are calculated with it pulled and pushed. Grüneisen's relation gives the expansion, at the volume of 0 K. A potential's phonons can change erratically with strain. Which axis expands most is often wrong. The potential gives the forces and stresses. Our own scripts relax the crystal and take its compliance and force constants by finite differences, phonopy interpolates those, and the scripts sum over the modes.", "caveats": ["This first-order formula was chosen here over the full quasi-harmonic one because it matched measured expansions better, and this crystal may have been among those compared.", "Real crystals have a little extra Mn on the Sn sites. This is the ideal Mn₃Sn."]}, "structure": {"cell": {"a": 5.746, "b": 9.912, "c": 4.666}, "sites": [["Mn", "4c", 0, 0.1494, 0.25], ["Mn", "8g", 0.2482, 0.9129, 0.25], ["Sn", "4c", 0, 0.6687, 0.25]], "relaxed_in": "r²SCAN", "starting_structure": "a measured one from the Crystallography Open Database"}, "values": {"mean_linear_thermal_expansion_at_300_K_by_a_learned_potential_in_10⁻⁶/K": 27.2, "mean_linear_thermal_expansion_from_300_to_1000_K_by_a_learned_potential_in_10⁻⁶/K": null, "mean_Grüneisen_parameter_at_300_K_by_a_learned_potential": 2.78, "thermal_pressure_coefficient_at_300_K_by_a_learned_potential_in_MPa/K": 7.64, "Reuss_bulk_modulus_at_300_K_by_a_learned_potential_in_GPa": "85.8 (and 98.1 at 0 K without vibrations)", "heat_capacity_at_constant_pressure_at_300_K_by_a_learned_potential_in_J/(K·mol_of_atoms)": 25.1, "thermal_expansion_along_a_at_300_K_by_a_learned_potential_in_10⁻⁶/K": 31.7, "thermal_expansion_along_b_at_300_K_by_a_learned_potential_in_10⁻⁶/K": 31.7, "thermal_expansion_along_c_at_300_K_by_a_learned_potential_in_10⁻⁶/K": 18.3}, "notes_on_the_results": {"notes": ["Thermal expansion, quasi-harmonic to first order, in the learned potential PET-OMat, which learned PBE. The potential itself relaxed the crystal, to 14.02 Å³ per atom (16% less than in r²SCAN) and space group P6_3/mmc, and every value here is for that structure, which DFT didn't relax. The phonons are on a dense mesh, with the crystal pulled and pushed a little. The axes are those of its cell in P6_3/mmc, with a = 5.47 and c = 4.33 Å. The values along them are very unsure: the length of our pulls alone can part two equivalent directions by 10 × 10⁻⁶/K, as it did when hcp Zr was treated as orthorhombic. It leaves out electrons, spins, defects, melting and other changes of phase, and any anharmonicity beyond the modes' shift with strain. PET-OMat takes no spins as input, and learned mostly from parallel ones.", "Structure as PET-OMat, and not DFT, relaxed it: {\"group\": \"P6_3/mmc\", \"cell\": {\"a\": 5.466, \"c\": 4.334}, \"sites\": [[\"Mn\", \"6h\", 0.8469, 0.6938, 0.25], [\"Sn\", \"2c\", \"1/3\", \"2/3\", 0.25]]} Neighbours: Mn has 8 Mn (2 at 2.51, 4 at 2.61 and 2 at 2.96 Å) and 4 Sn (2 at 2.74 and 2 at 2.76 Å) [anticuboctahedron]. Sn has 12 Mn (6 at 2.74 and 6 at 2.76 Å) [anticuboctahedron]. The shortest Sn–Sn distance is 3.83 Å.", "At 300 K the mean linear coefficient is 27.2 × 10⁻⁶/K: 31.7 across c and 18.3 along c. The mean coefficient is 18.0 at 100 K, 25.4 at 200 K, 28.0 at 400 K and 28.3 at 500 K. By 700 K its length along an axis has changed by over 1.7%, beyond which this first-order theory isn't trusted. At face value, and if the crystal stays solid, it gives an average of 28.4 from 300 to 1000 K, which isn't counted as a result. The modes and the stiffness are kept as at 0 K, so a real crystal's coefficient usually rises further when hot.", "At 300 K the coefficient is the mean Grüneisen parameter, 2.78, times the heat capacity, 2.75 J/(K cm³), over three times the bulk modulus, 93.5 GPa by Reuss's bound, all at the volume that zero-point motion gives at 0 K. The first two multiply to the thermal pressure coefficient, by which the pressure rises at fixed volume: 7.64 MPa/K.", "The lowest third of the modes, at 106 cm⁻¹ on average and with 55% of their kinetic energy on Mn, have a Grüneisen parameter of 2.90, and add 9.8 × 10⁻⁶/K to the mean coefficient. For the middle third (176 cm⁻¹, 83% on Mn) those are 2.79 and 9.1, and for the highest (233 cm⁻¹, 87% on Mn) 2.64 and 8.3.", "If the cell were held, the thermal pressure would grow by 7.60 across c and 7.81 along c, in MPa/K. The compliances that turn that into strain, at the volume of 0 K, are S₁₁ + S₁₂ = 5.32, S₁₃ = −1.12 and S₃₃ = 4.52 per TPa.", "Zero-point motion changes the static crystal's volume by +1.04%, and warming to 300 K by a further +1.72%. That takes the bulk modulus from the static crystal's 98.1 GPa to 85.8. The heat capacity at 300 K is 23.5 J/(K·mol of atoms) at constant volume, and 25.1 at constant pressure."], "on_the_method": {"caveats": ["The phonons are on a dense mesh, with the crystal pulled and pushed a little. The axes are those of its cell in P6_3/mmc, with a = 5.47 and c = 4.33 Å. The values along them are very unsure: the length of our pulls alone can part two equivalent directions by 10 × 10⁻⁶/K, as it did when hcp Zr was treated as orthorhombic. It leaves out electrons, spins, defects, melting and other changes of phase, and any anharmonicity beyond the modes' shift with strain."]}}, "run_times": {"this_calculation": ["The learned potential PET-OMat, relaxation (16 atoms): 10 s on 4 vCPUs (Intel Xeon).", "The learned potential PET-OMat, relaxation, and quasi-harmonic phonons in supercells (8-atom unit cell): 46 s on 4 vCPUs (Intel Xeon).", "Together these used 3.7 vCPU-minutes."]}}